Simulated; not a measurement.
{"formula": "KScSnF6", "space_group": "P3", "property": "effective masses", "method": {"name": "r²SCAN without spin–orbit coupling or phonons, as the bare bands' conductivity masses, averaged over each edge's carriers at 300 K", "program": "The DFT code and BoltzTraP2 26.3.1", "known_error": "We have no test on bands as narrow as its holes', whose masses depend strongly on the functional, and whose real carriers often hop as small polarons, while in our tests the electrons' masses of 12 semiconductors were 8% off HSE06's."}, "notes": ["A carrier's mass is the harmonic mean over directions.", "The distance to the next band is the least at one k-point, among the states within 0.1 eV of the edge.", "Spin–orbit coupling on its heavy atoms can change the masses markedly.", "Coordinates of k are in the reciprocal axes of the conventional cell.", "The remaining notes are on the crystal's structure and ground state.", "The gap of a halide in r²SCAN is typically 25 to 35% too narrow, by our tests."], "structure": {"cell": {"a": 5.938, "c": 4.707}, "sites": [["K", "1a", 0, 0, 0], ["Sc", "1b", "1/3", "2/3", 0.3819], ["Sn", "1c", "2/3", "1/3", 0.4774], ["F", "3d", 0.1064, 0.7601, 0.5955], ["F", "3d", 0.4526, 0.0156, 0.1655]], "relaxed_in": "r²SCAN", "starting_structure": "a calculated one from the Alexandria database"}, "values": {"electron_mass_mₑ": 1.4, "electron_masses_by_direction_mₑ": {"in the ab plane": 1.2, "along c": 2.0}, "electron_density_of_states_mass_mₑ": 2.7, "effective_density_of_conduction_states_at_300_K_per_cm3": 1.1e+20, "conduction_bottom_at": "M", "distance_to_the_next_conduction_band_eV": 0.31, "hole_mass_mₑ": 4.6, "hole_masses_by_direction_mₑ": {"in the ab plane": 4.6, "along c": 4.7}, "hole_density_of_states_mass_mₑ": 7.1, "effective_density_of_valence_states_at_300_K_per_cm3": 4.8e+20, "valence_top_at": "near k = (0.67, −0.33, 0.49)", "distance_to_the_next_valence_band_eV": 2.17}, "ground_state": {"method": "r²SCAN", "program": "dft", "energy_above_hull_meV_per_atom": 76, "magnetic_order": "none"}, "run_times": {"this_property": ["r²SCAN single point with band energies, 3 runs (9 atoms, 80 k-points): from 8 s (bands at 1 k-point) to 23 s (bands at 130 k-points) on 4 vCPUs (Intel Xeon), summing to 48 s.", "r²SCAN single point with band energies, 3 runs (9 atoms, 80 k-points): from 6 s (bands at 297 k-points) to 13 s (bands at 320 k-points) on 16 vCPUs, summing to 28 s.", "BoltzTraP2, band interpolation and Boltzmann transport (9 atoms, 3 bands, 461 irreducible k-points): 6 s on 4 vCPUs (AMD EPYC).", "Together these used 11 vCPU-minutes."]}}